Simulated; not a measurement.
{"formula": "Fe4CoPd15", "space_group": "P4/mmm", "property": "Bader charges", "method": {"name": "r²SCAN, with Bader's analysis of the density", "program": "our DFT code", "known_error": "In our tests on over 100 crystals, our DFT code's and VASP's mean charges of an element differed by 0.01 e in the median, and by about 0.3 e at most, in perchlorates, where our DFT code's match a calculation with all the electrons."}, "notes": ["Sites are numbered by element in the order of the structure's list, and are given only where an element's atoms differ by 0.05 e or more.", "A Bader charge is not an oxidation state: in a salt it's usually smaller, and in an alloy it also counts how the atoms share the space.", "Our own script averages the atoms' charges, and gives any maximum of the density on a bond between two like atoms of a non-metal or metalloid to those atoms.", "The remaining notes are on the crystal's structure and ground state.", "r²SCAN puts the magnetic metals Cr, Fe and Co too low in energy beside many of their compounds, so one that has been made can seem unstable, most of all where that element is among its competing phases.", "r²SCAN can give a metal moments that are too large, or that the real one lacks, and can choose the wrong order."], "caution": "Some of these results are doubtful; see the notes after them.", "values": {"mean_charges_e": null}, "structure": {"cell": {"a": 3.853, "c": 19.349}, "sites": [["Fe", "2g", 0, 0, 0.1993], ["Fe", "2g", 0, 0, 0.3999], ["Co", "1a", 0, 0, 0], ["Pd", "1c", 0.5, 0.5, 0], ["Pd", "2e", 0, 0.5, 0.5], ["Pd", "2h", 0.5, 0.5, 0.2003], ["Pd", "2h", 0.5, 0.5, 0.4], ["Pd", "4i", 0, 0.5, 0.1006], ["Pd", "4i", 0, 0.5, 0.3]], "relaxed_in": "r²SCAN", "starting_structure": "a calculated one from the Alexandria database"}, "ground_state": {"method": "r²SCAN", "program": "our DFT code", "energy_above_hull_meV_per_atom": 23, "magnetic_order": "ferromagnetic"}, "notes_on_the_results": {"notes": ["A run for this analysis departs from the ground state's: a moment differs by 0.15 μB. So one of the two isn't converged, or they are in different states. For that reason its figures, which follow, don't count as the crystal's values.", "Bader charges, in e, as each element's mean: Fe +0.84, Co +0.54 and Pd −0.26.", "Where an element's atoms differ, their charges by site are: Pd1 −0.23, Pd2 −0.28, Pd3 −0.27, Pd4 −0.28, Pd5 −0.23 and Pd6 −0.28.", "The atoms' regions have mean volumes, in Å³, of: Fe 10.8, Co 11.3 and Pd 15.5."]}, "run_times": {"this_property": ["Our DFT code, r²SCAN single point with Bader charges (20 atoms, 864 k-points, spin-polarised): 6.4 min on 16 vCPUs (Intel Xeon)."]}}